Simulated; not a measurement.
{"material": "WN on Si(001)", "family": "metallic compounds on silicon and germanium", "design": {"semiconductor": "Si", "face": "(001)", "contact": "WN"}, "name": "WN on Si(001)", "semiconductor": "Si", "semiconductor_face": "(001)", "contact": "WN", "contact_structure": "WC type", "contact_space_group": "P-6m2", "spin": "none, so any magnetic order is left out", "terminating_element": null, "segregated_element": null, "method": "Periodic cells of alternating semiconductor and contact, each with two interfaces and its own orientation of the contact, which takes the strain. The learned potential PET-MAD chose each cell's endings and arrangement. Our DFT code then relaxed all but the semiconductor's middle in r²SCAN (PAW, 480 eV). That build's own runs of the bulk crystals set its energies and levels against tables of the crystals' lattices, energies of formation and HSE06 band edges. Those tables and the comparison with measurements were made beforehand, with older builds of our DFT code. A barrier joins r²SCAN's Fermi level to the bulk's HSE06 band edges through the electrostatic potential in that middle, with spin–orbit coupling in the valence edge. It and the interface energy are means of the cell's two interfaces. The interface energy is against the bulk semiconductor and the strained contact, whose strain energy is the learned potential's, at the chemical potentials given, which are in the middle of any range that is left free, and against the pure element for any added atoms. That with no reservoir has each cell at the potentials that favour it least, of those that the two crystals allow. A relaxation has settled once its forces are under 0.12 eV/Å and the next step promises under 0.03 eV, or once they are under 0.35 eV/Å and two steps have gained under 0.03 eV.", "check_against_measurements": {"summary": "This method failed its comparison with measurements on such contacts. Against published barriers of 12 compound contacts on Si and Ge, half of them sputtered nitrides and most with one reading, it was 0.30 eV off (root mean square). The difference between two contacts was 0.36 eV off, which is worse than the 0.26 eV of predicting none, and had the right sign in only 7 of 18 pairs that differ by 0.2 eV or more. Three of the nitrides, including the worst miss, had an amorphous layer at the interface, which the calculation lacks, but it fails without them too. SiGe and interface energies are unchecked. So these values are this method's, and aren't known to be a real contact's.", "properties": {}}, "notes": ["every interface is clean and at 0 K; the search lets the outer 3 to 4 Å of each crystal mix, which for a reactive metal can take up most or all of the contact, as that may be only 11 Å thick", "the search is short and can miss the lowest arrangement, and the barriers have no image lowering or band bending", "the k-mesh is shifted to leave out the zone's centre, so states at a band's very edge aren't sampled; a negative barrier means that the Fermi level lies in the band, and its size is rough", "VASP supplied the band edges' small steps from the k-mesh to the true extrema, and the spin–orbit shift"], "caution": "Some of these results are doubtful; see the notes after them.", "electron_barrier_eV": 0.75, "hole_barrier_eV": 0.37, "hse06_band_gap_eV": 1.12, "interface_energy_J_per_m2": -1.79, "interface_energy_with_no_reservoir_J_per_m2": -1.59, "values_are": "means over the cells", "cells_without_a_result": 0, "barrier_standard_error_eV": 0.1, "barrier_standard_error_is": "from the 0.14 eV by which such a contact's cells usually scatter", "chemical_potentials_against_the_elements_eV": {"Si": 0.0, "W": -0.16, "N": -0.16}, "cells": [{"contact_face": "(0001)", "contact_strains_percent": [1.0, -2.8], "area_angstrom2": 103.6, "formula": "N76Si126W60", "electron_barrier_eV": 0.67, "hole_barrier_eV": 0.45, "interface_energy_J_per_m2": -1.51, "rough_electron_barriers_at_the_semiconductors_upper_and_lower_faces_from_the_field_in_its_middle_eV": [0.78, 0.56], "k_mesh": [4, 2, 1], "largest_force_eV_per_angstrom": 0.151, "relaxation_settled": true, "thickest_mixed_layer_angstrom": 1.6, "contact_atoms": 136, "contact_atoms_over_3.6_angstrom_from_the_semiconductors": 75, "structure_from_the_learned_potential": {"lattice_angstrom": [[3.846, 7.693, 0.0], [-11.539, 3.846, 0.0], [-0.868, -2.841, 37.385]], "species": ["N", "N", "N", "N", "N", "N", "N", "N", "N", "N", "N", "N", "N", "N", "N", "W", "W", "W", "W", "W", "W", "W", "W", "W", "W", "W", "W", "W", "W", "W", "N", "N", "N", "N", "N", "N", "N", "N", "N", "N", "N", "N", "N", "N", "N", "Si", "Si", "Si", "Si", "Si", "Si", "Si", "Si", "Si", "N", "Si", "Si", "Si", "Si", "Si", "Si", "Si", "Si", "Si", "Si", "Si", "Si", "Si", "Si", "Si", "Si", "Si", "Si", "Si", "Si", "Si", "Si", "Si", "Si", "Si", "Si", "Si", "Si", "Si", "Si", "Si", "Si", "Si", "Si", "Si", "Si", "Si", "Si", "Si", "Si", "Si", "Si", "Si", "Si", "Si", "Si", "Si", "Si", "Si", "Si", "Si", "Si", "Si", "Si", "Si", "Si", "Si", "Si", "Si", "Si", "Si", "Si", "Si", "Si", "Si", "Si", "Si", "Si", "Si", "Si", "Si", "Si", "Si", "Si", "Si", "Si", "Si", "Si", "Si", "Si", "Si", "Si", "Si", "Si", "Si", "Si", "Si", "Si", "Si", "Si", "Si", "Si", "Si", "Si", "Si", "Si", "Si", "Si", "Si", "Si", "Si", "Si", "Si", "Si", "Si", "Si", "Si", "Si", "Si", "Si", "Si", "Si", "Si", "Si", "Si", "Si", "Si", "N", "N", "N", "N", "N", "N", "N", "N", "N", "N", "N", "N", "N", "N", "N", "W", "W", "W", "W", "W", "W", "W", "W", "W", "W", "W", "W", "W", "W", "W", "N", "N", "N", "N", "N", "N", "N", "N", "N", "N", "N", "N", "N", "N", "N", "W", "W", "W", "W", "W", "W", "W", "W", "W", "W", "W", "W", "W", "W", "W", "N", "N", "N", "N", "N", "N", "N", "N", "N", "N", "N", "N", "N", "N", "N", "W", "W", "W", "W", "W", "W", "W", "W", "W", "W", "W", "W", "W", "W", "W"], "cartesian_positions_angstrom": [[-3.87, 10.248, -15.899], [2.01, 5.888, -15.849], [-9.292, 4.895, -15.86], [-6.422, 5.17, -15.848], [-3.623, 5.37, -15.846], [-6.703, 10.023, -15.834], [0.452, 8.185, -15.823], [-5.192, 7.71, -15.829], [-2.343, 7.978, -15.82], [-4.91, 2.835, -15.807], [-0.823, 5.65, -15.788], [-0.553, 0.783, -15.771], [-2.088, 3.06, -15.763], [0.715, 3.314, -15.754], [-7.985, 7.423, -15.761], [-7.799, 4.206, -14.553], [-3.712, 7.029, -14.48], [1.922, 7.486, -14.408], [-3.457, 2.109, -14.4], [0.649, 4.958, -14.371], [-5.249, 9.351, -14.4], [-8.063, 9.079, -14.37], [-5.001, 4.462, -14.379], [-2.177, 4.683, -14.365], [-10.605, 3.921, -14.341], [-0.932, 7.267, -14.333], [-2.414, 9.598, -14.351], [-9.344, 6.478, -14.318], [-6.526, 6.754, -14.287], [-0.676, 2.372, -14.254], [1.991, 5.892, -13.185], [-6.7, 9.995, -13.182], [-7.725, 2.682, -13.218], [-3.619, 5.444, -13.182], [0.461, 8.152, -13.112], [-0.83, 5.636, -13.093], [-5.096, 7.75, -13.113], [-6.529, 5.025, -13.111], [0.712, 3.329, -13.071], [-4.854, 2.86, -13.088], [-0.56, 0.657, -13.066], [-7.999, 7.475, -13.057], [-2.484, 7.971, -13.078], [-9.144, 4.794, -13.082], [-2.249, 3.088, -13.018], [-7.768, 4.184, -11.917], [-3.857, 7.893, -11.831], [-3.656, 3.197, -11.808], [3.118, 7.858, -11.366], [0.737, 7.675, -11.37], [0.841, 3.714, -11.335], [-8.299, 7.702, -11.325], [-0.48, 5.657, -11.311], [-3.626, 5.553, -11.347], [-2.046, 5.644, -10.51], [-3.88, 9.822, -10.386], [-7.792, 9.714, -10.252], [-7.515, 5.825, -10.148], [0.091, 1.922, -10.035], [-3.759, 1.742, -10.024], [-5.778, 9.65, -8.969], [-5.838, 1.946, -8.932], [-5.355, 5.764, -8.872], [-2.547, 5.759, -8.826], [1.824, 5.799, -8.877], [-9.462, 5.696, -8.756], [-1.852, 1.985, -8.696], [-5.743, 7.713, -7.558], [-1.998, 7.707, -7.559], [-5.736, 3.854, -7.516], [1.935, 3.872, -7.508], [1.929, 7.669, -7.45], [-9.593, 3.78, -7.449], [-1.964, 3.922, -7.436], [0.01, -0.009, -6.103], [0.013, 3.87, -6.132], [-7.663, 3.838, -6.124], [-7.676, 7.69, -6.151], [-0.038, 7.688, -6.156], [-3.865, 3.837, -6.088], [-3.866, 7.71, -6.128], [0.0, 1.923, -4.76], [0.0, 5.77, -4.76], [-7.693, 5.77, -4.76], [-7.693, 9.616, -4.76], [-3.846, 1.923, -4.76], [-3.846, 5.77, -4.76], [-3.846, 9.616, -4.76], [-5.77, 9.616, -3.4], [-9.616, 5.77, -3.4], [-5.77, 1.923, -3.4], [-5.77, 5.77, -3.4], [1.923, 5.77, -3.4], [-1.923, 1.923, -3.4], [-1.923, 5.77, -3.4], [-9.616, 3.846, -2.04], [-9.616, 7.693, -2.04], [-5.77, 3.846, -2.04], [-5.77, 7.693, -2.04], [1.923, 7.693, -2.04], [-1.923, 3.846, -2.04], [-1.923, 7.693, -2.04], [-3.846, 7.693, -0.68], [-7.693, 3.846, -0.68], [-0.0, 7.693, -0.68], [-3.846, 3.846, -0.68], [-7.693, 7.693, -0.68], [0.0, 0.0, -0.68], [-0.0, 3.846, -0.68], [-3.846, 9.616, 0.68], [-7.693, 5.77, 0.68], [-3.846, 1.923, 0.68], [-3.846, 5.77, 0.68], [-7.693, 9.616, 0.68], [-0.0, 1.923, 0.68], [-0.0, 5.77, 0.68], [-1.923, 5.77, 2.04], [-5.77, 1.923, 2.04], [1.923, 5.77, 2.04], [-1.923, 1.923, 2.04], [-5.77, 5.77, 2.04], [-5.77, 9.616, 2.04], [-9.616, 5.77, 2.04], [-1.923, 7.693, 3.4], [-5.77, 3.846, 3.4], [1.923, 7.693, 3.4], [-1.923, 3.846, 3.4], [-5.77, 7.693, 3.4], [-9.616, 3.846, 3.4], [-9.616, 7.693, 3.4], [0.0, 3.846, 4.76], [-0.0, 7.693, 4.76], [-7.693, 7.693, 4.76], [0.0, 0.0, 4.76], [-3.846, 3.846, 4.76], [-3.846, 7.693, 4.76], [-7.693, 3.846, 4.76], [0.035, 5.765, 6.139], [-3.854, 1.911, 6.098], [-7.698, 9.614, 6.166], [0.019, 1.911, 6.118], [-3.841, 5.78, 6.1], [-3.885, 9.619, 6.137], [-7.714, 5.782, 6.121], [-1.924, 1.815, 7.428], [-5.771, 5.867, 7.433], [-5.78, 1.942, 7.437], [-1.917, 5.744, 7.443], [-9.618, 5.77, 7.527], [-5.788, 9.619, 7.573], [1.934, 5.755, 7.58], [-1.918, 3.738, 8.707], [-5.776, 3.938, 8.708], [-1.93, 7.692, 8.783], [-9.665, 3.871, 8.939], [-9.568, 7.658, 8.959], [-5.76, 7.682, 8.967], [1.909, 7.698, 8.966], [-3.845, 3.835, 10.016], [-0.074, 3.819, 10.132], [-7.631, 3.861, 10.126], [-0.083, 7.741, 10.272], [-3.773, 7.646, 10.282], [-0.033, 0.111, 10.378], [-7.655, 7.562, 10.404], [-0.697, 5.725, 11.297], [-3.165, 9.669, 11.312], [-3.085, 5.628, 11.308], [-4.628, 2.058, 11.314], [-7.697, 9.612, 11.712], [-0.17, 2.152, 11.867], [-7.52, 5.506, 11.853], [-6.147, 4.936, 12.979], [2.537, 5.651, 12.996], [-6.401, 9.73, 12.997], [-8.765, 4.711, 13.017], [-1.543, 2.739, 13.034], [-0.387, 5.431, 13.01], [-3.232, 5.172, 13.012], [-4.47, 2.476, 13.023], [1.068, 2.962, 13.065], [-3.466, 9.939, 13.04], [0.911, 7.936, 13.131], [-0.124, 0.617, 13.158], [-4.772, 7.41, 13.13], [-7.594, 7.079, 13.171], [-1.924, 7.689, 13.14], [1.084, 4.691, 14.219], [-4.594, 4.183, 14.202], [-10.196, 3.687, 14.273], [-1.737, 4.431, 14.26], [-4.862, 9.037, 14.258], [-2.991, 1.863, 14.296], [2.368, 7.267, 14.318], [-7.392, 3.918, 14.309], [-0.448, 7.026, 14.331], [-3.29, 6.77, 14.336], [-2.003, 9.285, 14.343], [-6.098, 6.485, 14.364], [-7.656, 8.762, 14.369], [-8.959, 6.227, 14.382], [-0.204, 2.142, 14.5], [-0.378, 5.36, 15.706], [-3.213, 5.107, 15.702], [-6.292, 9.744, 15.726], [2.421, 5.628, 15.739], [-4.479, 2.57, 15.717], [-6.021, 4.838, 15.723], [-8.853, 4.593, 15.756], [-3.479, 9.98, 15.749], [0.916, 7.955, 15.786], [-1.69, 2.837, 15.809], [-4.744, 7.443, 15.79], [1.155, 3.102, 15.823], [-0.113, 0.477, 15.83], [-1.916, 7.684, 15.806], [-7.572, 7.156, 15.837], [-10.189, 3.663, 17.226], [-8.931, 6.227, 17.256], [-0.2, 2.138, 17.281], [-3.037, 1.886, 17.217], [-7.646, 8.815, 17.235], [1.07, 4.716, 17.198], [-1.749, 4.46, 17.201], [-4.554, 4.179, 17.153], [-7.388, 3.923, 17.214], [2.361, 7.251, 17.242], [-0.438, 6.993, 17.21], [-3.281, 6.733, 17.214], [-6.087, 6.485, 17.227], [-1.993, 9.336, 17.21], [-4.827, 9.072, 17.177], [-6.293, 9.737, 18.65], [-8.854, 4.602, 18.684], [-0.139, 0.499, 18.699], [0.891, 7.938, 18.673], [-7.574, 7.173, 18.678], [1.142, 3.068, 18.698], [-1.676, 2.812, 18.688], [-4.492, 2.56, 18.643], [-3.464, 9.995, 18.651], [2.425, 5.635, 18.681], [-0.396, 5.375, 18.652], [-3.215, 5.113, 18.647], [-6.029, 4.855, 18.638], [-1.919, 7.685, 18.643], [-4.745, 7.43, 18.638], [-10.216, 3.683, 20.133], [-8.914, 6.215, 20.131], [-0.23, 2.109, 20.154], [-3.02, 1.867, 20.112], [-7.664, 8.808, 20.127], [1.072, 4.713, 20.102], [-1.761, 4.435, 20.113], [-4.572, 4.188, 20.065], [-7.398, 3.936, 20.126], [2.353, 7.252, 20.162], [-0.469, 6.998, 20.11], [-3.262, 6.744, 20.095], [-6.111, 6.48, 20.094], [-1.998, 9.305, 20.095], [-4.818, 9.063, 20.049]]}, "structure_relaxed_in_r2scan": {"lattice_angstrom": [[3.846, 7.693, 0.0], [-11.539, 3.846, 0.0], [-0.722, -2.839, 37.44]], "species": ["N", "N", "N", "N", "N", "N", "N", "N", "N", "N", "N", "N", "N", "N", "N", "W", "W", "W", "W", "W", "W", "W", "W", "W", "W", "W", "W", "W", "W", "W", "N", "N", "N", "N", "N", "N", "N", "N", "N", "N", "N", "N", "N", "N", "N", "Si", "Si", "Si", "Si", "Si", "Si", "Si", "Si", "Si", "N", "Si", "Si", "Si", "Si", "Si", "Si", "Si", "Si", "Si", "Si", "Si", "Si", "Si", "Si", "Si", "Si", "Si", "Si", "Si", "Si", "Si", "Si", "Si", "Si", "Si", "Si", "Si", "Si", "Si", "Si", "Si", "Si", "Si", "Si", "Si", "Si", "Si", "Si", "Si", "Si", "Si", "Si", "Si", "Si", "Si", "Si", "Si", "Si", "Si", "Si", "Si", "Si", "Si", "Si", "Si", "Si", "Si", "Si", "Si", "Si", "Si", "Si", "Si", "Si", "Si", "Si", "Si", "Si", "Si", "Si", "Si", "Si", "Si", "Si", "Si", "Si", "Si", "Si", "Si", "Si", "Si", "Si", "Si", "Si", "Si", "Si", "Si", "Si", "Si", "Si", "Si", "Si", "Si", "Si", "Si", "Si", "Si", "Si", "Si", "Si", "Si", "Si", "Si", "Si", "Si", "Si", "Si", "Si", "Si", "Si", "Si", "Si", "Si", "Si", "Si", "Si", "Si", "N", "N", "N", "N", "N", "N", "N", "N", "N", "N", "N", "N", "N", "N", "N", "W", "W", "W", "W", "W", "W", "W", "W", "W", "W", "W", "W", "W", "W", "W", "N", "N", "N", "N", "N", "N", "N", "N", "N", "N", "N", "N", "N", "N", "N", "W", "W", "W", "W", "W", "W", "W", "W", "W", "W", "W", "W", "W", "W", "W", "N", "N", "N", "N", "N", "N", "N", "N", "N", "N", "N", "N", "N", "N", "N", "W", "W", "W", "W", "W", "W", "W", "W", "W", "W", "W", "W", "W", "W", "W"], "cartesian_positions_angstrom": [[-4.019, 10.275, -15.905], [1.909, 5.854, -15.794], [-9.406, 4.931, -15.782], [-6.492, 5.281, -15.562], [-3.772, 5.408, -15.82], [-6.821, 10.015, -15.814], [0.333, 8.202, -15.798], [-5.314, 7.736, -15.753], [-2.443, 8.02, -15.727], [-5.042, 2.875, -15.779], [-0.934, 5.653, -15.777], [-0.64, 0.799, -15.715], [-2.204, 3.084, -15.75], [0.56, 3.331, -15.612], [-8.046, 7.456, -15.541], [-7.905, 4.237, -14.534], [-3.799, 7.052, -14.445], [1.82, 7.506, -14.418], [-3.575, 2.146, -14.385], [0.534, 4.979, -14.347], [-5.351, 9.376, -14.372], [-8.15, 9.106, -14.31], [-5.08, 4.508, -14.322], [-2.308, 4.722, -14.365], [-10.702, 3.944, -14.33], [-1.025, 7.305, -14.328], [-2.523, 9.641, -14.343], [-9.462, 6.508, -14.307], [-6.6, 6.808, -14.146], [-0.772, 2.414, -14.231], [1.882, 5.925, -13.167], [-6.789, 10.036, -13.147], [-7.832, 2.713, -13.2], [-3.722, 5.465, -13.151], [0.369, 8.196, -13.123], [-0.944, 5.673, -13.098], [-5.146, 7.789, -13.031], [-6.624, 5.04, -13.026], [0.605, 3.356, -13.046], [-4.94, 2.897, -13.04], [-0.667, 0.697, -13.064], [-8.121, 7.505, -12.982], [-2.534, 8.006, -13.056], [-9.266, 4.812, -13.08], [-2.335, 3.124, -13.002], [-7.891, 4.166, -11.929], [-3.851, 7.861, -11.78], [-3.702, 3.317, -11.784], [2.998, 7.886, -11.364], [0.639, 7.747, -11.398], [0.716, 3.722, -11.312], [-8.458, 7.705, -11.258], [-0.531, 5.701, -11.377], [-3.656, 5.616, -10.961], [-1.954, 5.682, -10.367], [-3.969, 9.81, -10.388], [-8.01, 9.736, -10.218], [-7.73, 5.78, -10.172], [-0.018, 1.92, -10.03], [-3.855, 1.801, -10.048], [-5.912, 9.642, -8.96], [-5.908, 1.95, -8.914], [-5.563, 5.737, -9.089], [-1.312, 5.778, -8.734], [1.51, 5.796, -8.739], [-9.598, 5.671, -8.732], [-1.941, 1.99, -8.698], [-5.753, 7.658, -7.644], [-1.908, 7.724, -7.521], [-5.756, 3.893, -7.582], [1.899, 3.83, -7.457], [1.881, 7.704, -7.404], [-9.617, 3.756, -7.436], [-1.882, 3.906, -7.399], [-0.004, -0.016, -6.102], [0.022, 3.83, -6.063], [-7.656, 3.844, -6.137], [-7.654, 7.687, -6.173], [-0.035, 7.724, -6.085], [-3.872, 3.87, -6.135], [-3.867, 7.677, -6.176], [0.0, 1.923, -4.76], [0.0, 5.77, -4.76], [-7.693, 5.77, -4.76], [-7.693, 9.616, -4.76], [-3.846, 1.923, -4.76], [-3.846, 5.77, -4.76], [-3.846, 9.616, -4.76], [-5.77, 9.616, -3.4], [-9.616, 5.77, -3.4], [-5.77, 1.923, -3.4], [-5.77, 5.77, -3.4], [1.923, 5.77, -3.4], [-1.923, 1.923, -3.4], [-1.923, 5.77, -3.4], [-9.616, 3.846, -2.04], [-9.616, 7.693, -2.04], [-5.77, 3.846, -2.04], [-5.77, 7.693, -2.04], [1.923, 7.693, -2.04], [-1.923, 3.846, -2.04], [-1.923, 7.693, -2.04], [-3.846, 7.693, -0.68], [-7.693, 3.846, -0.68], [0.0, 7.693, -0.68], [-3.846, 3.846, -0.68], [-7.693, 7.693, -0.68], [0.0, 0.0, -0.68], [0.0, 3.846, -0.68], [-3.846, 9.616, 0.68], [-7.693, 5.77, 0.68], [-3.846, 1.923, 0.68], [-3.846, 5.77, 0.68], [-7.693, 9.616, 0.68], [0.0, 1.923, 0.68], [0.0, 5.77, 0.68], [-1.923, 5.77, 2.04], [-5.77, 1.923, 2.04], [1.923, 5.77, 2.04], [-1.923, 1.923, 2.04], [-5.77, 5.77, 2.04], [-5.77, 9.616, 2.04], [-9.616, 5.77, 2.04], [-1.923, 7.693, 3.4], [-5.77, 3.846, 3.4], [1.923, 7.693, 3.4], [-1.923, 3.846, 3.4], [-5.77, 7.693, 3.4], [-9.616, 3.846, 3.4], [-9.616, 7.693, 3.4], [0.0, 3.846, 4.76], [0.0, 7.693, 4.76], [-7.693, 7.693, 4.76], [0.0, 0.0, 4.76], [-3.846, 3.846, 4.76], [-3.846, 7.693, 4.76], [-7.693, 3.846, 4.76], [0.03, 5.767, 6.137], [-3.857, 1.911, 6.096], [-7.695, 9.615, 6.163], [0.025, 1.912, 6.112], [-3.839, 5.782, 6.101], [-3.881, 9.619, 6.13], [-7.71, 5.783, 6.114], [-1.919, 1.82, 7.412], [-5.772, 5.869, 7.428], [-5.784, 1.945, 7.439], [-1.915, 5.753, 7.448], [-9.61, 5.772, 7.517], [-5.78, 9.622, 7.564], [1.932, 5.756, 7.57], [-1.91, 3.735, 8.688], [-5.789, 3.946, 8.7], [-1.93, 7.705, 8.784], [-9.651, 3.876, 8.916], [-9.572, 7.657, 8.936], [-5.759, 7.69, 8.95], [1.915, 7.7, 8.937], [-3.843, 3.843, 9.986], [-0.067, 3.792, 10.127], [-7.639, 3.894, 10.139], [-0.06, 7.761, 10.256], [-3.789, 7.659, 10.278], [-0.021, 0.117, 10.349], [-7.656, 7.582, 10.384], [-0.696, 5.73, 11.208], [-3.161, 9.683, 11.277], [-3.068, 5.639, 11.24], [-4.631, 2.07, 11.268], [-7.671, 9.628, 11.66], [-0.173, 2.125, 11.848], [-7.518, 5.55, 11.849], [-6.142, 4.964, 12.943], [2.561, 5.684, 12.932], [-6.374, 9.745, 12.952], [-8.762, 4.73, 12.989], [-1.55, 2.757, 12.996], [-0.38, 5.453, 12.926], [-3.205, 5.197, 12.953], [-4.464, 2.505, 12.979], [1.082, 2.966, 13.012], [-3.449, 9.971, 13.02], [0.944, 7.975, 13.089], [-0.123, 0.633, 13.102], [-4.77, 7.435, 13.101], [-7.579, 7.088, 13.135], [-1.917, 7.71, 13.095], [1.108, 4.718, 14.103], [-4.57, 4.214, 14.128], [-10.188, 3.708, 14.219], [-1.723, 4.457, 14.228], [-4.839, 9.054, 14.226], [-2.981, 1.886, 14.261], [2.382, 7.283, 14.297], [-7.382, 3.934, 14.293], [-0.414, 7.059, 14.244], [-3.282, 6.789, 14.285], [-1.99, 9.294, 14.316], [-6.089, 6.513, 14.344], [-7.642, 8.775, 14.327], [-8.951, 6.251, 14.357], [-0.21, 2.144, 14.454], [-0.316, 5.415, 15.467], [-3.218, 5.14, 15.565], [-6.281, 9.754, 15.635], [2.417, 5.637, 15.647], [-4.445, 2.599, 15.595], [-6.012, 4.868, 15.647], [-8.849, 4.616, 15.709], [-3.456, 9.982, 15.714], [0.914, 7.968, 15.767], [-1.683, 2.862, 15.762], [-4.712, 7.444, 15.754], [1.142, 3.124, 15.7], [-0.116, 0.474, 15.701], [-1.898, 7.684, 15.741], [-7.588, 7.171, 15.831], [-10.227, 3.671, 17.081], [-9.012, 6.25, 17.254], [-0.155, 2.243, 17.304], [-3.113, 1.896, 17.208], [-7.787, 8.775, 17.268], [0.977, 4.745, 16.993], [-1.819, 4.404, 17.425], [-4.494, 4.18, 16.976], [-7.368, 3.903, 17.189], [2.28, 7.2, 17.318], [-0.471, 6.868, 17.128], [-3.249, 6.644, 17.21], [-6.062, 6.494, 17.19], [-1.936, 9.323, 17.224], [-4.819, 9.057, 17.102], [-6.32, 9.715, 18.432], [-8.865, 4.577, 18.5], [-0.099, 0.511, 18.507], [0.928, 7.924, 18.85], [-7.595, 7.126, 18.691], [1.138, 2.984, 18.904], [-1.689, 2.766, 18.825], [-4.571, 2.446, 18.83], [-3.498, 9.95, 18.499], [2.453, 5.649, 18.907], [-0.413, 5.339, 18.825], [-3.211, 5.101, 18.886], [-5.917, 4.816, 18.372], [-1.905, 7.657, 18.664], [-4.742, 7.399, 18.548], [-10.199, 3.578, 19.88], [-8.931, 6.066, 20.212], [-0.201, 2.018, 20.246], [-3.033, 1.849, 20.191], [-7.61, 8.843, 20.244], [1.068, 4.669, 20.143], [-1.758, 4.435, 20.259], [-4.751, 4.17, 20.013], [-7.51, 3.824, 20.393], [2.434, 7.269, 20.301], [-0.49, 6.986, 20.143], [-3.267, 6.772, 20.152], [-6.15, 6.4, 20.152], [-2.111, 9.299, 20.198], [-4.918, 9.029, 19.929]]}}, {"contact_face": "(0001)", "contact_strains_percent": [6.1, -0.9], "area_angstrom2": 88.8, "formula": "N62Si108W48", "electron_barrier_eV": 0.82, "hole_barrier_eV": 0.29, "interface_energy_J_per_m2": -2.06, "k_mesh": [4, 4, 1], "largest_force_eV_per_angstrom": 0.174, "relaxation_settled": true, "thickest_mixed_layer_angstrom": 1.3, "contact_atoms": 110, "contact_atoms_over_3.6_angstrom_from_the_semiconductors": 60, "structure_from_the_learned_potential": {"lattice_angstrom": [[3.846, 7.693, 0.0], [-7.693, 7.693, 0.0], [-1.294, -3.196, 37.132]], "species": ["N", "N", "N", "N", "N", "N", "N", "N", "N", "N", "N", "N", "W", "W", "W", "W", "W", "W", "W", "W", "W", "W", "W", "W", "N", "N", "N", "N", "N", "N", "N", "N", "N", "N", "N", "N", "Si", "Si", "Si", "Si", "Si", "Si", "Si", "Si", "Si", "Si", "Si", "Si", "Si", "Si", "Si", "Si", "Si", "Si", "Si", "Si", "Si", "Si", "Si", "Si", "Si", "Si", "Si", "Si", "Si", "Si", "Si", "Si", "Si", "Si", "Si", "Si", "Si", "Si", "Si", "Si", "Si", "Si", "Si", "Si", "Si", "Si", "Si", "Si", "Si", "Si", "Si", "Si", "Si", "Si", "Si", "Si", "Si", "Si", "Si", "Si", "Si", "Si", "Si", "Si", "Si", "Si", "Si", "Si", "Si", "Si", "Si", "Si", "Si", "Si", "Si", "Si", "Si", "Si", "Si", "Si", "Si", "Si", "Si", "Si", "Si", "Si", "Si", "Si", "Si", "Si", "Si", "Si", "Si", "Si", "Si", "Si", "Si", "Si", "Si", "N", "N", "Si", "Si", "Si", "Si", "Si", "Si", "Si", "Si", "Si", "N", "N", "N", "N", "N", "N", "N", "N", "N", "N", "N", "N", "W", "W", "W", "W", "W", "W", "W", "W", "W", "W", "W", "W", "N", "N", "N", "N", "N", "N", "N", "N", "N", "N", "N", "N", "W", "W", "W", "W", "W", "W", "W", "W", "W", "W", "W", "W", "N", "N", "N", "N", "N", "N", "N", "N", "N", "N", "N", "N", "W", "W", "W", "W", "W", "W", "W", "W", "W", "W", "W", "W"], "cartesian_positions_angstrom": [[0.44, 5.756, -15.836], [-5.325, 5.769, -15.787], [-4.377, 13.457, -15.789], [-2.442, 5.774, -15.768], [1.732, 8.339, -15.723], [-4.027, 8.307, -15.718], [-1.165, 8.342, -15.701], [-2.736, 10.877, -15.677], [-6.946, 8.328, -15.69], [-5.623, 10.868, -15.663], [-0.821, 3.178, -15.67], [0.127, 10.873, -15.64], [0.344, 7.432, -14.392], [-5.434, 7.421, -14.332], [-0.938, 4.92, -14.339], [-2.862, 12.621, -14.327], [-3.832, 4.944, -14.306], [1.956, 4.902, -14.298], [-4.126, 9.999, -14.269], [3.174, 7.459, -14.264], [-2.507, 7.435, -14.229], [-2.221, 2.335, -14.216], [0.721, 2.343, -14.174], [-1.251, 10.054, -14.158], [0.475, 5.767, -13.22], [-4.343, 13.462, -13.176], [-5.315, 5.779, -13.158], [-2.395, 5.749, -13.138], [-6.932, 8.241, -13.041], [-0.749, 3.269, -13.034], [-4.039, 8.21, -13.031], [0.192, 11.005, -12.994], [-1.043, 8.272, -13.002], [-2.824, 10.974, -12.996], [1.598, 8.27, -12.98], [-5.451, 10.977, -12.954], [0.212, 7.94, -11.751], [-4.062, 11.313, -11.741], [-4.439, 7.785, -11.343], [-3.242, 3.786, -11.329], [-0.836, 3.742, -11.338], [-6.841, 7.809, -11.331], [-0.047, 5.852, -10.448], [-3.786, 13.396, -10.437], [-3.848, 5.784, -10.257], [-3.91, 9.643, -10.088], [0.08, 9.604, -10.083], [-0.002, 1.924, -10.079], [1.927, 5.779, -9.049], [-1.895, 5.856, -8.913], [-1.944, 13.395, -8.902], [-1.918, 9.624, -8.844], [-5.795, 9.702, -8.721], [1.957, 9.536, -8.711], [-1.893, 3.889, -7.516], [-5.795, 7.664, -7.512], [1.929, 3.958, -7.482], [1.921, 7.589, -7.473], [-1.933, 7.707, -7.474], [-1.908, 11.538, -7.472], [3.844, 7.669, -6.121], [0.007, 3.872, -6.124], [-0.005, 7.678, -6.119], [0.027, 11.548, -6.132], [-3.868, 7.686, -6.132], [-3.84, 11.555, -6.122], [-0.0, 1.923, -4.76], [-0.0, 5.77, -4.76], [-0.0, 9.616, -4.76], [-3.846, 5.77, -4.76], [-3.846, 9.616, -4.76], [-3.846, 13.462, -4.76], [-1.923, 13.462, -3.4], [-5.77, 9.616, -3.4], [1.923, 5.77, -3.4], [1.923, 9.616, -3.4], [-1.923, 5.77, -3.4], [-1.923, 9.616, -3.4], [-5.77, 7.693, -2.04], [-5.77, 11.539, -2.04], [1.923, 7.693, -2.04], [-1.923, 3.846, -2.04], [-1.923, 7.693, -2.04], [-1.923, 11.539, -2.04], [-0.0, 11.539, -0.68], [-3.846, 7.693, -0.68], [-3.846, 11.539, -0.68], [3.846, 7.693, -0.68], [-0.0, 3.846, -0.68], [-0.0, 7.693, -0.68], [-3.846, 5.77, 0.68], [-3.846, 9.616, 0.68], [-3.846, 13.462, 0.68], [-0.0, 1.923, 0.68], [-0.0, 5.77, 0.68], [-0.0, 9.616, 0.68], [1.923, 9.616, 2.04], [-1.923, 5.77, 2.04], [-1.923, 9.616, 2.04], [-1.923, 13.462, 2.04], [-5.77, 9.616, 2.04], [1.923, 5.77, 2.04], [-1.923, 3.846, 3.4], [-1.923, 7.693, 3.4], [-1.923, 11.539, 3.4], [-5.77, 7.693, 3.4], [-5.77, 11.539, 3.4], [1.923, 7.693, 3.4], [3.846, 7.693, 4.76], [-0.0, 3.846, 4.76], [-0.0, 7.693, 4.76], [-0.0, 11.539, 4.76], [-3.846, 7.693, 4.76], [-3.846, 11.539, 4.76], [-0.014, 1.929, 6.083], [0.011, 5.805, 6.149], [0.009, 9.591, 6.176], [-3.869, 5.787, 6.129], [-3.835, 9.596, 6.125], [-3.853, 13.444, 6.104], [-5.797, 9.534, 7.426], [-1.949, 5.867, 7.479], [-1.961, 13.463, 7.5], [1.96, 5.805, 7.516], [-1.945, 9.579, 7.543], [1.98, 9.572, 7.53], [1.815, 3.76, 8.721], [2.687, 7.678, 8.841], [-1.984, 3.92, 8.74], [-6.336, 7.678, 8.805], [-2.029, 11.536, 8.855], [-1.678, 7.702, 8.958], [-0.095, 3.81, 10.094], [-0.054, 11.463, 10.096], [-4.031, 11.639, 10.109], [-5.769, 7.704, 10.489], [-2.462, 7.704, 10.547], [-4.102, 7.726, 11.311], [-0.856, 7.644, 11.34], [-4.718, 13.474, 11.385], [-7.276, 7.732, 11.419], [0.549, 5.67, 11.411], [-0.922, 1.996, 11.409], [0.493, 9.633, 11.418], [-3.951, 5.352, 11.82], [-4.147, 10.063, 11.836], [-2.573, 5.175, 13.056], [-5.508, 10.278, 13.091], [-2.858, 10.27, 13.099], [-1.389, 12.838, 13.096], [-4.401, 12.923, 13.107], [0.447, 5.18, 13.121], [0.176, 10.163, 13.13], [-0.815, 2.518, 13.129], [-1.154, 7.691, 13.138], [-6.897, 7.709, 13.168], [-4.052, 7.704, 13.185], [1.741, 7.698, 13.261], [-2.878, 11.997, 14.287], [-0.992, 4.283, 14.282], [1.945, 4.277, 14.326], [-1.303, 9.398, 14.332], [0.706, 1.736, 14.342], [-2.573, 6.826, 14.364], [-5.433, 6.818, 14.382], [-3.835, 4.223, 14.382], [0.331, 6.855, 14.415], [3.197, 6.873, 14.422], [1.631, 9.358, 14.419], [-4.158, 9.396, 14.458], [0.425, 5.128, 15.76], [-4.369, 12.822, 15.764], [-2.449, 5.12, 15.758], [-0.827, 2.58, 15.777], [-1.489, 12.812, 15.772], [-1.182, 7.707, 15.795], [0.107, 10.237, 15.786], [-2.762, 10.286, 15.796], [-6.931, 7.721, 15.816], [-5.642, 10.281, 15.793], [-4.048, 7.672, 15.827], [1.717, 7.689, 15.876], [3.213, 6.826, 17.238], [-2.903, 11.969, 17.169], [-1.309, 9.403, 17.187], [0.285, 6.83, 17.232], [1.906, 4.289, 17.181], [-4.176, 9.396, 17.208], [-2.566, 6.828, 17.222], [-0.976, 4.271, 17.144], [0.623, 1.718, 17.186], [-5.477, 6.836, 17.213], [-3.86, 4.269, 17.194], [1.584, 9.416, 17.195], [-6.934, 7.684, 18.639], [-1.496, 12.827, 18.597], [0.104, 10.262, 18.591], [1.716, 7.682, 18.646], [-4.381, 12.828, 18.609], [-2.776, 10.264, 18.594], [-1.167, 7.689, 18.634], [0.425, 5.136, 18.59], [-5.659, 10.266, 18.585], [-4.053, 7.685, 18.63], [-2.458, 5.135, 18.603], [-0.856, 2.577, 18.565], [3.198, 6.822, 20.076], [-2.917, 11.989, 19.992], [-1.292, 9.375, 20.003], [0.308, 6.84, 20.061], [1.908, 4.28, 20.007], [-4.195, 9.379, 20.008], [-2.565, 6.83, 20.064], [-0.996, 4.29, 19.969], [0.63, 1.685, 19.989], [-5.454, 6.818, 20.045], [-3.861, 4.283, 20.019], [1.571, 9.376, 19.994]]}, "structure_relaxed_in_r2scan": {"lattice_angstrom": [[3.846, 7.693, 0.0], [-7.693, 7.693, 0.0], [-1.603, -2.192, 37.33]], "species": ["N", "N", "N", "N", "N", "N", "N", "N", "N", "N", "N", "N", "W", "W", "W", "W", "W", "W", "W", "W", "W", "W", "W", "W", "N", "N", "N", "N", "N", "N", "N", "N", "N", "N", "N", "N", "Si", "Si", "Si", "Si", "Si", "Si", "Si", "Si", "Si", "Si", "Si", "Si", "Si", "Si", "Si", "Si", "Si", "Si", "Si", "Si", "Si", "Si", "Si", "Si", "Si", "Si", "Si", "Si", "Si", "Si", "Si", "Si", "Si", "Si", "Si", "Si", "Si", "Si", "Si", "Si", "Si", "Si", "Si", "Si", "Si", "Si", "Si", "Si", "Si", "Si", "Si", "Si", "Si", "Si", "Si", "Si", "Si", "Si", "Si", "Si", "Si", "Si", "Si", "Si", "Si", "Si", "Si", "Si", "Si", "Si", "Si", "Si", "Si", "Si", "Si", "Si", "Si", "Si", "Si", "Si", "Si", "Si", "Si", "Si", "Si", "Si", "Si", "Si", "Si", "Si", "Si", "Si", "Si", "Si", "Si", "Si", "Si", "Si", "Si", "N", "N", "Si", "Si", "Si", "Si", "Si", "Si", "Si", "Si", "Si", "N", "N", "N", "N", "N", "N", "N", "N", "N", "N", "N", "N", "W", "W", "W", "W", "W", "W", "W", "W", "W", "W", "W", "W", "N", "N", "N", "N", "N", "N", "N", "N", "N", "N", "N", "N", "W", "W", "W", "W", "W", "W", "W", "W", "W", "W", "W", "W", "N", "N", "N", "N", "N", "N", "N", "N", "N", "N", "N", "N", "W", "W", "W", "W", "W", "W", "W", "W", "W", "W", "W", "W"], "cartesian_positions_angstrom": [[0.46, 5.673, -15.842], [-5.318, 5.683, -15.793], [-4.337, 13.392, -15.837], [-2.405, 5.715, -15.83], [1.754, 8.33, -15.521], [-3.995, 8.29, -15.521], [-1.251, 8.354, -15.478], [-2.751, 10.816, -15.592], [-7.036, 8.34, -15.468], [-5.617, 10.79, -15.556], [-0.817, 3.123, -15.587], [0.138, 10.807, -15.547], [0.312, 7.4, -14.393], [-5.463, 7.391, -14.356], [-0.934, 4.88, -14.37], [-2.867, 12.581, -14.36], [-3.832, 4.896, -14.316], [1.95, 4.874, -14.325], [-4.132, 9.966, -14.205], [3.159, 7.451, -14.174], [-2.55, 7.429, -14.164], [-2.223, 2.31, -14.164], [0.683, 2.31, -14.109], [-1.282, 10.02, -14.1], [0.468, 5.724, -13.25], [-4.344, 13.406, -13.187], [-5.323, 5.732, -13.198], [-2.391, 5.7, -13.167], [-6.926, 8.215, -12.98], [-0.783, 3.253, -13.004], [-4.088, 8.182, -12.989], [0.178, 10.982, -12.962], [-1.062, 8.22, -12.941], [-2.829, 10.957, -12.957], [1.574, 8.234, -12.922], [-5.474, 10.956, -12.904], [0.201, 7.918, -11.704], [-4.086, 11.32, -11.72], [-4.459, 7.771, -11.289], [-3.245, 3.768, -11.296], [-0.845, 3.74, -11.3], [-6.852, 7.79, -11.266], [-0.024, 5.833, -10.453], [-3.814, 13.384, -10.428], [-3.853, 5.766, -10.248], [-3.91, 9.649, -10.081], [0.065, 9.59, -10.061], [-0.007, 1.926, -10.051], [1.922, 5.766, -9.027], [-1.891, 5.851, -8.919], [-1.954, 13.379, -8.902], [-1.927, 9.621, -8.818], [-5.792, 9.702, -8.703], [1.946, 9.529, -8.69], [-1.892, 3.89, -7.519], [-5.798, 7.655, -7.516], [1.929, 3.949, -7.463], [1.913, 7.583, -7.462], [-1.94, 7.693, -7.47], [-1.903, 11.537, -7.457], [3.844, 7.667, -6.12], [0.0, 3.872, -6.119], [-0.014, 7.676, -6.116], [0.034, 11.55, -6.128], [-3.875, 7.683, -6.131], [-3.836, 11.556, -6.115], [0.0, 1.923, -4.76], [0.0, 5.77, -4.76], [0.0, 9.616, -4.76], [-3.846, 5.77, -4.76], [-3.846, 9.616, -4.76], [-3.846, 13.462, -4.76], [-1.923, 13.462, -3.4], [-5.77, 9.616, -3.4], [1.923, 5.77, -3.4], [1.923, 9.616, -3.4], [-1.923, 5.77, -3.4], [-1.923, 9.616, -3.4], [-5.77, 7.693, -2.04], [-5.77, 11.539, -2.04], [1.923, 7.693, -2.04], [-1.923, 3.846, -2.04], [-1.923, 7.693, -2.04], [-1.923, 11.539, -2.04], [0.0, 11.539, -0.68], [-3.846, 7.693, -0.68], [-3.846, 11.539, -0.68], [3.846, 7.693, -0.68], [0.0, 3.846, -0.68], [0.0, 7.693, -0.68], [-3.846, 5.77, 0.68], [-3.846, 9.616, 0.68], [-3.846, 13.462, 0.68], [0.0, 1.923, 0.68], [0.0, 5.77, 0.68], [0.0, 9.616, 0.68], [1.923, 9.616, 2.04], [-1.923, 5.77, 2.04], [-1.923, 9.616, 2.04], [-1.923, 13.462, 2.04], [-5.77, 9.616, 2.04], [1.923, 5.77, 2.04], [-1.923, 3.846, 3.4], [-1.923, 7.693, 3.4], [-1.923, 11.539, 3.4], [-5.77, 7.693, 3.4], [-5.77, 11.539, 3.4], [1.923, 7.693, 3.4], [3.846, 7.693, 4.76], [0.0, 3.846, 4.76], [0.0, 7.693, 4.76], [0.0, 11.539, 4.76], [-3.846, 7.693, 4.76], [-3.846, 11.539, 4.76], [-0.012, 1.933, 6.077], [0.016, 5.802, 6.142], [0.007, 9.595, 6.161], [-3.871, 5.788, 6.126], [-3.838, 9.597, 6.122], [-3.858, 13.442, 6.102], [-5.794, 9.549, 7.423], [-1.941, 5.86, 7.471], [-1.961, 13.467, 7.493], [1.958, 5.805, 7.513], [-1.943, 9.606, 7.538], [1.974, 9.584, 7.501], [1.827, 3.759, 8.732], [2.681, 7.699, 8.798], [-1.98, 3.922, 8.733], [-6.335, 7.683, 8.777], [-2.019, 11.553, 8.857], [-1.72, 7.716, 8.903], [-0.094, 3.815, 10.093], [-0.045, 11.471, 10.102], [-4.011, 11.643, 10.124], [-5.783, 7.698, 10.473], [-2.412, 7.718, 10.534], [-4.101, 7.721, 11.292], [-0.836, 7.654, 11.338], [-4.712, 13.482, 11.358], [-7.275, 7.739, 11.402], [0.552, 5.686, 11.371], [-0.923, 1.998, 11.39], [0.496, 9.629, 11.396], [-3.931, 5.401, 11.781], [-4.15, 10.028, 11.814], [-2.56, 5.206, 13.013], [-5.509, 10.241, 13.075], [-2.855, 10.237, 13.091], [-1.388, 12.855, 13.042], [-4.39, 12.945, 13.077], [0.453, 5.196, 13.093], [0.176, 10.158, 13.114], [-0.831, 2.512, 13.128], [-1.156, 7.692, 13.142], [-6.912, 7.713, 13.166], [-4.055, 7.705, 13.205], [1.734, 7.702, 13.261], [-2.867, 11.985, 14.226], [-0.971, 4.273, 14.23], [1.947, 4.281, 14.274], [-1.297, 9.386, 14.327], [0.683, 1.72, 14.34], [-2.584, 6.852, 14.383], [-5.441, 6.837, 14.405], [-3.834, 4.224, 14.304], [0.32, 6.86, 14.425], [3.19, 6.888, 14.42], [1.622, 9.352, 14.43], [-4.158, 9.374, 14.474], [0.428, 5.117, 15.613], [-4.345, 12.808, 15.651], [-2.434, 5.105, 15.643], [-0.829, 2.511, 15.784], [-1.484, 12.795, 15.612], [-1.191, 7.746, 15.729], [0.092, 10.214, 15.703], [-2.754, 10.188, 15.831], [-6.934, 7.753, 15.748], [-5.662, 10.237, 15.731], [-4.103, 7.691, 15.856], [1.663, 7.722, 15.883], [3.436, 6.572, 17.261], [-2.831, 12.0, 17.056], [-1.323, 9.265, 17.282], [0.2, 6.861, 17.393], [1.964, 4.241, 17.037], [-4.224, 9.501, 17.28], [-2.342, 6.556, 17.243], [-0.906, 4.294, 17.052], [0.595, 1.607, 17.29], [-5.562, 6.887, 17.406], [-3.808, 4.224, 17.04], [1.54, 9.5, 17.264], [-7.269, 8.5, 19.152], [-1.28, 12.828, 18.315], [0.006, 10.448, 18.447], [1.455, 8.397, 19.051], [-4.788, 13.852, 19.174], [-2.93, 10.726, 18.708], [-1.51, 8.517, 19.162], [0.636, 5.126, 18.32], [-5.754, 10.466, 18.455], [-4.306, 8.406, 19.056], [-2.858, 6.166, 19.168], [-0.987, 2.975, 18.648], [2.882, 7.741, 20.403], [-3.061, 12.795, 19.446], [-1.529, 10.231, 20.222], [-0.017, 7.723, 20.332], [1.458, 5.254, 20.261], [-4.423, 10.221, 20.141], [-2.887, 7.747, 20.406], [-1.132, 5.095, 19.45], [0.398, 2.525, 20.204], [-5.78, 7.712, 20.322], [-4.31, 5.254, 20.251], [1.35, 10.21, 20.122]]}}], "notes_on_the_results": {"notes": ["in cell 2 part of the thin contact has sheared or left its crystal's sites, and the interface energy includes what that gained", "in each cell the relaxation counts as settled only because its last two steps gained under 0.03 eV, so its energy could fall further", "in 1 of its 2 cells the two crystals have mixed, so the interface isn't abrupt: the barrier there is that of the mixed layer found, and not of the contact's own crystal and face, and the interface energy includes the heat of that reaction, as far as this thin cell and short search let it go", "the search could add or remove atoms at the chemical potentials given, as if from a reservoir, and the interface energy includes what that gained; had the two crystals been their only source, with pure elements left over, the same cells would give −1.59 J/m², or less if those elements reacted in turn"]}, "run_times": ["structure search with the learned potential PET-MAD, 6 runs (152 to 262 atoms): 649 to 1,151 s each on 16 vCPUs (AMD EPYC, Intel Xeon).", "r²SCAN relaxation in our DFT code, 2 runs (218 to 262 atoms): 1,152 to 1,482 s each on 16 vCPUs (AMD EPYC).", "r²SCAN relaxation of a contact's cell in our DFT code (262 atoms): 1,115 s on 32 vCPUs (Intel Xeon).", "r²SCAN single point of a contact's cell in our DFT code, 2 runs (218 to 262 atoms): 194 to 276 s each on 32 vCPUs (Intel Xeon).", "r²SCAN single point of the bulk semiconductor in our DFT code (2 atoms): 3 s on 16 vCPUs (AMD EPYC).", "r²SCAN single points of the bulk references in our DFT code, 2 runs (2 atoms): 4 to 7 s each on 16 vCPUs (AMD EPYC).", "r²SCAN single points of the bulk references in our DFT code, 2 runs (1 to 2 atoms): 5 to 9 s each on 8 vCPUs (AMD EPYC, Intel Xeon).", "r²SCAN relaxation of a contact's cell in our DFT code (218 atoms): 1,073 s on 16 vCPUs (Intel Xeon)."]}